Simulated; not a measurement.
{"formula": "La2In", "space_group": "P-6m2", "property": "orbital make-up of the electronic states", "method": {"name": "r²SCAN, with Löwdin's projections of the states", "program": "our DFT code", "known_error": "In our tests on 61 crystals, our DFT code and VASP agreed within 0.05 eV on a centre and 1 point on a share nine times in ten, but another choice of orbitals often changes a share by 10 to 60% of itself, and typically moves a centre by 0.1 eV, or by 0.3 for an early metal's d and 0.7 for a metal's p."}, "notes": ["Our DFT code projects the states on free atoms' orbitals, made orthogonal by Löwdin's method, and our own script averages over energy, so counts and shares are approximate.", "A shell's centre is the mean energy of the middle 80% of its filled states, over all its element's atoms, and its marks are the means around their 10% and 90% points. Its count includes its share of the bonds, so a formally empty shell has one too.", "Energies are from the Fermi level, and states are counted down to −12 eV, or −17 for La 5d, In 5s and In 5p. A shell may have gaps between its marks, so its centre is a mean and needn't be a level. Weight in a distant band can pull a mark far out, and the centre too.", "Densities of states are of both spins, and are converged to about 5%, except beside narrow peaks and in dips. Those at the Fermi level are averaged over about 0.1 eV, so beside a steep edge they take in its tail.", "The rest of the states lies in shells that aren't named, such as most elements' outer s, or in no orbital, as between the atoms. Most metals' empty p shells aren't projected on, so their neighbours' counts and shares take in part of that weight.", "The d shell of La is wide enough to take in part of the neighbours' states, so its weight in the filled states and at the Fermi level can be too high.", "The f shell of La is empty in the free atom, so its count is mixed in from other states, and its weight in the filled states and at the Fermi level depends much on the projection.", "These states are calculated without spin–orbit coupling, which would split In 5p."], "caution": "The crystal's structure or ground state is in some doubt; see the notes after the results.", "structure": {"cell": {"a": 5.703, "c": 7.085}, "sites": [["La", "1a", 0, 0, 0], ["La", "1d", "1/3", "2/3", 0.5], ["La", "2i", "2/3", "1/3", 0.228], ["In", "1b", 0, 0, 0.5], ["In", "1c", "1/3", "2/3", 0]], "relaxed_in": "r²SCAN", "starting_structure": "a calculated one from the Materials Project"}, "values": {"filled_shells": {"La 5d": {"electrons_per_atom": 2.1, "centre_eV": -1.17, "lower_mark_eV": -4.0, "upper_mark_eV": -0.2}, "La 4f": {"electrons_per_atom": 0.1, "centre_eV": -0.69, "lower_mark_eV": -2.3, "upper_mark_eV": -0.1}, "In 5s": {"electrons_per_atom": 1.2, "centre_eV": -5.09, "lower_mark_eV": -5.5, "upper_mark_eV": -4.3}, "In 5p": {"electrons_per_atom": 2.2, "centre_eV": -1.09, "lower_mark_eV": -2.0, "upper_mark_eV": -0.3}}, "states_at_the_fermi_level_per_eV_per_atom": 0.75, "mean_states_per_eV_per_atom_in_ranges_from_the_fermi_level": {"−1.5 to 0 eV": 1.13, "−0.3 to 0 eV": 1.06, "0 to 0.3 eV": 0.75, "0 to 1.5 eV": 1.12}, "shares_at_the_fermi_level_percent": {"La 5d": 63, "In 5p": 23, "La 4f": 8, "In 5s": 1, "the rest": 5}, "states_at_the_fermi_level_per_eV_per_atom_of_its_element": {"La 5d": 0.71, "La 4f": 0.091, "In 5s": 0.016, "In 5p": 0.52}}, "ground_state": {"method": "r²SCAN", "program": "our DFT code", "energy_above_hull_meV_per_atom": 7, "magnetic_order": "antiferromagnetic"}, "notes_on_the_results": {"notes": ["Within 1.5 eV of the Fermi level the density of states, per eV and atom and averaged over about 0.1 eV, is highest (1.81) at the upper end of that range. Within 1.5 eV of the Fermi level it is lowest (0.68) at +0.30 eV.", "The remaining notes are on the crystal's structure and ground state.", "The crystal's relaxation began in space group P6_3/mmc with 6 atoms in the primitive cell, and didn't keep that symmetry.", "Only some starts reach its moments, and DFT often gives such a metal moments that the real one lacks, so this one's may not be real."]}, "run_times": {"this_property": ["Our DFT code, r²SCAN single point with density of states (12 atoms, 147 k-points, 845-point k-mesh for the density of states, spin-polarised): 41 s on 16 vCPUs (AMD EPYC)."]}}